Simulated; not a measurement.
{"what": "Modifying a surface, as before an etch: added HCl, on bare tetragonal SrTiO₃(001), TiO₂-ended", "coverage": "9 HCl molecules in the cell, which is 7.4 per nm², or 9/4 for each (1×1) cell of the unreconstructed face (a tetragonal cell, with twice the cubic one's area)", "series": "The coverage changes, through 1, 3, 6, 9, 12 and 18 in the cell.", "method": "Plane-wave PAW DFT in our DFT code, with a smooth cutoff centred on 570 eV, a Γ-centred 2×2 mesh, a dipole correction, and Gaussian smearing of 0.02 eV, extrapolated to zero. Slabs and gases were relaxed in r²SCAN+rVV10. RPBE, rev-vdW-DF2 and HSE06 are single points on the r²SCAN+rVV10 structures and lattice, and of those only rev-vdW-DF2 has dispersion. The cell keeps the untreated lattice, so a modified layer can be strained. Energies have no zero-point, thermal or spin–orbit terms, and none is a barrier. Each slab's energy had a search for lower electronic states, spin-polarised ones included (a lighter one in HSE06). Each gas is the lowest of a few shapes, in each functional's own lowest spin, which needn't be the measured ground state.", "starting_surface": "Sr₁₆Ti₂₄O₆₄, over 121.1 Å². The slab was cut from the bulk crystal, with 5 planes, of which the lowest 2 are held. Its back is bare and relaxed. This slab is the plain cut of the crystal's low-temperature form, and leaves out any reconstruction of the real face.", "search": "Basin hopping with short anneals, on the learned potentials PET-MAD-XS and PET-MAD-S (1.6), which have no spin, tried 12,734 structures, with the added atoms on the surface, in its bonds and beneath it. From the lowest, 200 more were tried on another learned potential. The lowest structures at a neighbouring coverage (after a further search) and with other added elements were also tried here, first on a learned potential. The structure shown was missed by this coverage's own search, and found by a further search from a neighbouring coverage's lowest. The surface's own atoms could move, but none was added or lost. A structure didn't count if a molecule had come off (but for a hydride that hydrogen bonds hold), if two like added atoms had bonded, if one lay among the held atoms, or if it stood over 6 Å above the starting top. DFT calculated 24 of them and relaxed 12, with PET-MAD-S choosing the optimiser's steps. The lowest in this cell needn't be the real surface's form, nor one that it can reach.", "known_errors": "This surface's values haven't been checked against measurements. On elemental metals, r²SCAN+rVV10 overbound 14 measured adatoms by a mean 12% of their bonds (0.41 eV), and RPBE erred by 5%. Against nine measured enthalpies of reactions among main-group gases, the bare electronic energies were off by a mean 2% (0.16 eV) in r²SCAN+rVV10, 8% in RPBE, 5% in rev-vdW-DF2 and 2% in HSE06. Against four of tungsten's fluorides, which also lack spin–orbit coupling, r²SCAN+rVV10 overbound by a mean 7% (0.9 eV). Removal energies haven't been checked against measurements, and aren't etch rates. They can jump by several eV between coverages, with how well the hole heals. Of about 1,600 whose remaining atoms another calculation also reached, a fifth were over 10% lower with the rest in its lowest known form. RPBE's removal energies can be far below the others'. In one test each on Si, TiN and HfO₂, relaxing the slabs in RPBE at its own volume raised them by 1, 5 and 19% (up to 0.65 eV), which closed under a fifth of that difference. A second search, twice as hard and from another seed, ended over 0.05 eV a cell above or below the first in 3 of 78 plain overlayers, and in 33 of 76 rebuilt layers. Those 33 differed by a median 3% of the mean reaction energy (0.04 eV), and four by over 10%. On the same structures and one k-point, VASP differed from our DFT code by a mean 0.7% in both 173 reaction energies (0.01 eV) and 100 removal energies (0.03 eV). Lower structures can still have been missed. A rebuilt layer's shift of levels depends on the structure that its search ended in, which all the methods share. In 76 such layers a second search moved it by a mean 22% (0.24 eV) in r²SCAN+rVV10, and by up to 2 eV, with a change of sign. It moved 78 plain overlayers' shifts by a mean 4%, and seven of those by 0.05 to 0.5 eV.", "lowest_structure_in_r²SCAN+rVV10": "Back bonds broken in the cell: 8. Added atoms that lie beneath a neighbour, other than H on N, O or a halogen: 0. Atoms other than H, N, O, S and halogens that lie over 1.2 Å from the starting places that they best match: 2 Sr (up to 4.0 Å; 2 lifted by over 1.5 Å, and at most 4.0). Still whole: 1 of the 9 HCl.", "reaction_energies_eV (negative is downhill)": [{"reaction": "HCl(g) → HCl(surface, split or whole)", "mean_from_the_starting_surface": {"r²SCAN+rVV10": -1.55, "RPBE": -0.96, "rev-vdW-DF2": -1.36, "HSE06": -1.33}, "methods_on_its_sign": "they agree", "mean_from_6_to_9_in_the_cell": {"r²SCAN+rVV10": -1.07, "RPBE": -0.32, "rev-vdW-DF2": -0.91, "HSE06": -0.75}}], "taking_off_an_atom": {"about": "The energy to take one atom of the surface into the gas, alone or with ligands from within 5 Å. PET-MAD-S ranked up to 12 unlike atoms that have enough within that reach, mostly with only their own and the nearest others, and DFT relaxed what the easiest of those left behind. That had no further search, so each value is an upper bound on its reaction's energy in this cell. A lone atom was taken from a modified site. Bonds and moves are net changes, since a like atom can drop into the hole. Only these products were tried.", "from_this_surface": [{"leaves_as": "SrCl₂(g)", "its_unpaired_electrons_in_r²SCAN+rVV10": 0, "energy_eV": {"r²SCAN+rVV10": 3.9, "RPBE": 1.99, "rev-vdW-DF2": 3.53, "HSE06": 3.01}, "methods_on_the_sign": "they agree", "bonds_cut": {"Sr–O": 2, "Sr–Cl": 3, "Cl–H": 1, "Ti–Cl": 1}, "net_bonds_gained_by_the_rest": {"Cl–H": 1}, "its_ligands": "It had 2 of its 2 ligands already.", "atoms_tried": 2, "largest_move_of_the_rest_Å": 2.2}, {"leaves_as": "TiCl₄(g)", "its_unpaired_electrons_in_r²SCAN+rVV10": 0, "energy_eV": {"r²SCAN+rVV10": 5.42, "RPBE": 1.95, "rev-vdW-DF2": 4.63, "HSE06": 3.97}, "methods_on_the_sign": "they agree", "bonds_cut": {"Sr–Cl": 2, "Cl–H": 1, "Ti–Cl": 2, "Ti–O": 5}, "net_bonds_gained_by_the_rest": {"Cl–H": 1, "Sr–Cl": -1}, "its_ligands": "It had 1 of its 4 ligands, and took 3 from other atoms.", "atoms_tried": 8, "largest_move_of_the_rest_Å": 2.33, "with_the_rest_in_its_lowest_known_form": {"about": "Another calculation reached a lower structure of the remaining atoms, by taking TiCl₄ off the surface with added HCl (9 in the cell), in another structure of that surface. Getting there from this one may take several hops, which weren't calculated.", "energy_eV": {"r²SCAN+rVV10": 3.91, "RPBE": 2.42, "rev-vdW-DF2": 3.47, "HSE06": 3.13}}}, {"leaves_as": "H₂O(g)", "its_unpaired_electrons_in_r²SCAN+rVV10": 0, "energy_eV": {"r²SCAN+rVV10": 2.03, "RPBE": 1.21, "rev-vdW-DF2": 1.78, "HSE06": 1.67}, "methods_on_the_sign": "they agree", "bonds_cut": {"O–H": 1, "Sr–O": 1, "Ti–O": 2}, "net_bonds_gained_by_the_rest": {"Ti–Cl": 1}, "its_ligands": "It had 1 of its 2 ligands, and took 1 from other atoms.", "atoms_tried": 8, "largest_move_of_the_rest_Å": 2.39}]}, "the_modified_layer": {"about": "All in r²SCAN+rVV10, as means over each group. For the surface's own atoms, two numbers are the values before and after the modification. Bonds are judged by distance. A back bond joins two of the starting surface's atoms, other than H and terminal groups, and counts as broken once it's 25% longer or another atom has gone into it. ICOHP (more negative for a stronger covalent bond, and not a bond energy) and the bond order ICOBI come from our DFT code's own, still provisional projection, and compare only between bonds of the same elements. Bader's charges are left out where their basins are in doubt. Löwdin's depend on the projection, and show only trends. An H on an anion can lie near enough to Sr to count as bonded to it, here and in the removals, which is only a contact.", "added_atoms": [{"atoms": "4 Cl, bonded to 1 Sr and 1 Ti", "height_over_those_Å": 1.35, "Bader_charge_e": -0.7, "Löwdin_charge_e": -0.51, "Cl–Sr": {"length_Å": 2.864, "ICOHP_eV": -1.0, "ICOBI": 0.13}, "Cl–Ti": {"length_Å": 2.449, "range_Å": [2.41, 2.5], "ICOHP_eV": -2.91, "ICOBI": 0.51}}, {"atoms": "2 Cl, bonded to 1 Ti", "height_over_those_Å": 2.29, "Bader_charge_e": -0.6, "Löwdin_charge_e": -0.37, "Cl–Ti": {"length_Å": 2.291, "ICOHP_eV": -4.14, "ICOBI": 0.82}}, {"atoms": "2 Cl, bonded to 2 Sr and 1 Ti", "height_over_those_Å": 1.13, "Bader_charge_e": -0.76, "Löwdin_charge_e": -0.62, "Cl–Sr": {"length_Å": 2.786, "ICOHP_eV": -1.06, "ICOBI": 0.13}, "Cl–Ti": {"length_Å": 2.638, "ICOHP_eV": -1.9, "ICOBI": 0.31}}, {"atoms": "1 Cl, bonded to 1 H and 1 Sr", "height_over_those_Å": 1.78, "Bader_charge_e": -0.34, "Löwdin_charge_e": -0.18, "Cl–Sr": {"length_Å": 3.103, "ICOHP_eV": -0.83, "ICOBI": 0.11}, "Cl–H": {"length_Å": 1.295, "ICOHP_eV": -7.64, "ICOBI": 0.87}}, {"atoms": "8 H, bonded to 1 O", "height_over_those_Å": 0.45, "Bader_charge_e": 0.6, "Löwdin_charge_e": 0.4, "H–O": {"length_Å": 0.972, "ICOHP_eV": -9.33, "ICOBI": 0.77}}, {"atoms": "1 H, bonded to 1 Cl", "height_over_those_Å": -0.54, "Bader_charge_e": 0.34, "Löwdin_charge_e": 0.27, "H–Cl": {"length_Å": 1.295, "ICOHP_eV": -7.64, "ICOBI": 0.87}}], "lowest_and_highest_added_atom_over_the_starting_top_Å": [-0.73, 5.16], "mean_distance_to_the_nearest_like_added_atom_Å": {"H": 3.21, "Cl": 3.67}, "the_surface's_atoms": [{"atoms": "8 O, bonded to 1 H of the added atoms", "rise_Å": 0.09, "Bader_charge_e": [-1.25, -1.3], "change_of_Löwdin_charge_e": 0.03, "back_bonds_an_atom": {"before": 4.0, "kept": 4.0}, "kept_back_bonds": {"to": "Sr, Ti", "length_Å": [2.311, 2.513], "ICOHP_eV": [-2.65, -1.61], "ICOBI": [0.409, 0.212]}}, {"atoms": "1 lifted Sr, bonded to 4 Cl of the added atoms", "rise_Å": 3.91, "Bader_charge_e": [1.62, 1.63], "change_of_Löwdin_charge_e": -0.02, "back_bonds_an_atom": {"before": 8.0, "kept": 4.0, "broken": 4.0}, "kept_back_bonds": {"to": "O", "length_Å": [2.671, 2.829], "ICOHP_eV": [-0.63, -0.43], "ICOBI": [0.073, 0.052]}}, {"atoms": "1 lifted Sr, bonded to 5 Cl of the added atoms", "rise_Å": 3.98, "Bader_charge_e": [1.62, 1.62], "change_of_Löwdin_charge_e": -0.05, "back_bonds_an_atom": {"before": 8.0, "kept": 4.0, "broken": 4.0}, "kept_back_bonds": {"to": "O", "length_Å": [2.672, 2.869], "ICOHP_eV": [-0.63, -0.41], "ICOBI": [0.072, 0.049]}}, {"atoms": "8 Ti, bonded to 1 Cl of the added atoms", "rise_Å": 0.02, "Bader_charge_e": [2.29, 2.3], "change_of_Löwdin_charge_e": -0.02, "back_bonds_an_atom": {"before": 5.0, "kept": 5.0}, "kept_back_bonds": {"to": "O", "length_Å": [1.929, 1.968], "ICOHP_eV": [-4.84, -4.49], "ICOBI": [0.776, 0.682]}}], "broken_back_bonds_in_the_cell": 8}, "levels_eV": {"about": "The edges are the highest filled and lowest empty levels on the mesh, from the vacuum over the top face. The whole slab's are often states of its untreated back, so the upper half's take only levels with a third or more of their weight above about the starting slab's middle, and can jump by 1 eV or more as a level crosses that share. They are a thin slab's, which may be surface states, and aren't the bulk's ionisation energy or electron affinity.", "edges": {"r²SCAN+rVV10": {"before": {"whole_slab": [-5.5, -3.78], "upper_half": [-5.5, -3.78]}, "after": {"whole_slab": [-6.43, -4.88], "upper_half": [-7.19, -4.88]}}, "HSE06": {"before": {"whole_slab": [-6.16, -3.3], "upper_half": [-6.16, -3.3]}, "after": {"whole_slab": [-7.13, -4.43], "upper_half": [-7.87, -4.43]}}}, "rise_of_the_vacuum_level_over_the_held_atoms'_potential": {"r²SCAN+rVV10": 0.92, "RPBE": 0.99, "rev-vdW-DF2": 0.81, "HSE06": 0.97}}, "other_structures": {"others_that_r²SCAN+rVV10_relaxed_to_within_0.01_to_0.2_eV_a_cell": 3, "some_with_other_sites_or_bonds (which needn't be the next lowest)": [{"r²SCAN+rVV10_energy_above_this_one_eV_a_cell": 0.16, "added_atoms": "9 H bonded to 1 O; 2 Cl bonded to 1 Sr and 1 Ti; 2 Cl bonded to 1 Sr and 1 Ti, with at least one of those over 0.6 Å above it; 2 Cl bonded to 1 Ti; 2 Cl bonded to 2 Sr and 1 Ti, with at least one of those over 0.6 Å above it; 1 Cl bonded to 2 Sr. Broken bonds of the surface's own: 19."}, {"r²SCAN+rVV10_energy_above_this_one_eV_a_cell": 0.81, "added_atoms": "8 Cl bonded to 1 Ti; 8 H bonded to 1 O; 1 Cl bonded to 1 H; 1 H bonded to 1 Cl. Broken bonds of the surface's own: 0."}, {"r²SCAN+rVV10_energy_above_this_one_eV_a_cell": 1.22, "added_atoms": "9 H bonded to 1 O; 6 Cl bonded to 1 Ti; 2 Cl bonded to 2 Ti, with at least one of those over 0.6 Å above it; 1 Cl bonded to 1 Sr and 1 Ti. Broken bonds of the surface's own: 8."}]}, "structure": {"about": "Relaxed in r²SCAN+rVV10, in Cartesian Å, and without its 40 deepest atoms.", "cell": [[11.005, 0.0, 0.0], [0.0, 11.005, 0.0], [0.0, 0.0, 27.0]], "added": ["Cl 8.44 4.70 14.95", "H 8.39 3.53 14.41", "Cl 5.59 5.64 12.27", "Cl 0.11 5.63 12.27", "Cl 8.17 2.55 12.20", "Cl 2.67 2.59 12.18", "Cl 8.24 8.27 12.13", "Cl 2.75 8.26 12.13", "Cl 0.07 10.97 12.08", "Cl 5.57 10.96 12.08", "H 10.22 8.97 10.77", "H 3.54 0.73 10.77", "H 4.72 8.97 10.76", "H 9.03 0.72 10.76", "H 10.45 3.25 10.65", "H 4.93 3.25 10.65", "H 8.83 5.96 9.10", "H 3.35 5.98 9.06"], "others": ["Sr 8.36 5.42 11.93", "Sr 2.86 5.41 11.86", "O 9.96 3.77 9.99", "O 4.46 3.78 9.98", "O 3.82 1.02 9.88", "O 9.32 1.02 9.88", "O 9.93 9.23 9.88", "O 4.43 9.23 9.87", "O 7.17 4.34 9.86", "O 1.66 4.34 9.84", "Ti 0.15 0.05 9.80", "Ti 5.66 0.05 9.79", "O 9.35 6.47 9.75", "Ti 8.11 8.32 9.73", "Ti 2.61 8.32 9.73", "O 3.85 6.47 9.72", "O 1.18 7.06 9.71", "O 6.68 7.07 9.71", "Ti 2.61 2.76 9.71", "Ti 8.12 2.76 9.71", "Ti 5.71 5.53 9.64", "Ti 0.20 5.53 9.64", "O 1.58 9.82 9.63", "O 7.09 9.82 9.63", "O 6.65 1.59 9.62", "O 1.14 1.59 9.61", "O 8.38 2.72 7.90", "O 2.88 2.71 7.90", "O 10.86 10.99 7.90", "O 5.36 11.00 7.90", "O 8.36 8.34 7.87", "O 2.85 8.34 7.87", "O 5.49 5.41 7.87", "O 10.98 5.42 7.87", "Sr 5.46 8.24 7.74", "Sr 10.96 8.24 7.74", "Sr 2.75 0.01 7.69", "Sr 8.26 0.01 7.69", "Sr 5.45 2.77 7.68", "Sr 10.96 2.77 7.68", "O 6.92 1.38 5.96", "O 1.41 1.37 5.95", "O 6.85 9.62 5.95", "O 1.35 9.62 5.95", "Ti 8.22 8.14 5.92", "Ti 2.72 8.14 5.92", "Ti 10.95 5.47 5.90", "Ti 5.45 5.46 5.90", "Ti 10.95 10.96 5.90", "Ti 5.45 10.96 5.90", "Ti 2.71 2.80 5.89", "Ti 8.22 2.80 5.88", "O 9.66 1.42 5.87", "O 4.16 1.42 5.87", "O 1.38 6.89 5.86", "O 6.88 6.89 5.86", "O 4.10 9.68 5.86", "O 9.60 9.68 5.86", "O 1.33 4.08 5.85", "O 4.20 6.94 5.85", "O 6.83 4.08 5.84", "O 9.70 6.94 5.84", "O 4.14 4.14 5.82", "O 9.64 4.13 5.82"]}, "run_times": ["r²SCAN+rVV10 relaxation of the starting surface in our DFT code, with other functionals' single points (104 atoms): 1,175 s on 16 vCPUs (Intel Xeon).", "r²SCAN+rVV10 relaxations of a gas in our DFT code, with other functionals' single points, 4 runs (2 to 5 atoms): 163 to 800 s each on 8 vCPUs (AMD EPYC).", "relaxations with the treatment undone, on the learned potential PET-MAD-S (1.6): 36 s on 16 vCPUs (AMD EPYC 9755).", "HSE06 single points in our DFT code, from r²SCAN+rVV10's states, 2 runs (104 to 122 atoms): 51 to 153 s each on one H100.", "basin hopping on the learned potentials PET-MAD-XS and PET-MAD-S (1.6), 3 runs (122 atoms): 3,080 to 6,833 s each on 16 vCPUs (AMD EPYC).", "random changes to structures, with no calculation: 7 s on 4 vCPUs (AMD EPYC).", "relaxations with a learned potential, and not DFT, 5 runs (122 atoms): 2 to 45 s each on one shared H100.", "r²SCAN+rVV10 relaxations of a coverage's candidates in our DFT code, with other functionals' single points, 2 runs (122 atoms): 2,264 to 2,561 s each on 16 vCPUs (AMD EPYC, Intel Xeon 6975P-C).", "r²SCAN+rVV10 relaxations of the surfaces that products leave behind, in our DFT code, with other functionals' single points (119 atoms): 4,592 s on 16 vCPUs (Intel Xeon 6975P-C)."]}